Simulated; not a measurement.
{"material": "BaSnO₃/Sr₀.₅Pb₀.₅TiO₃ on NdScO₃(001)", "family": "junctions of perovskite oxides", "design": {"substrate": "NdScO3", "face": "001", "first": "BaSnO3", "second": "Sr0.5Pb0.5TiO3"}, "junction": "BaSnO₃/Sr₀.₅Pb₀.₅TiO₃ on NdScO₃(001)", "structure": "perovskite", "substrate": "NdScO₃", "face": "(001)", "method": {"program": "dft", "version": "0.2.0 for most permittivities and relaxations of superlattices", "settings": "PAW at 520 eV. Each layer is relaxed in r²SCAN as a strained bulk crystal. Its band edges are those of a dielectric-dependent hybrid, which is PBE0 with its share of exact exchange set once to the inverse of the layer's electronic permittivity in r²SCAN. r²SCAN adds the shifts from a finer k-mesh and from spin–orbit coupling. The potentials at the atoms of an r²SCAN superlattice line up the two layers, whose middles are held while the interfaces relax, and the barriers are the mean of its two interfaces'."}, "check_against_measurements": {"summary": "The barrier for holes was compared with five measured junctions (Schafranek et al., 2011; Treske et al., 2015; Baniecki et al., 2017; Kim et al., 2019; Hoffmann et al., 2026), which are too few for a verdict. Two of the five are photoemission values that their authors think 0.3 and 0.4 eV too small, and two more junctions were left out since laboratories disagree. Its mean error was 0.58 eV in a value, more than the measured values' mean size of 0.34 eV, and 0.43 eV in a change between two junctions, which beats predicting no change (0.73 eV) only through one of the five. Two barriers calculated as 1.1 eV were measured as 0.16 and 0.30 eV, and one calculated as −0.54 eV as 0.15 eV. HSE06, which hadn't been chosen beforehand, did better on the same five, with 0.37 eV in a value and 0.16 eV in a change. The barrier for electrons did worse than predicting no change, with a mean error of 1.2 eV on six junctions, whose values were derived from valence offsets and gaps, or from tunnelling fits that their authors call underestimates (Kim et al., 2017 and 2019; Cho et al., 2021). Alloys and the gaps are unchecked.", "properties": {"barrier for holes": {"bar": "missed, with too few cases, an error in a change of 0.43 eV, against a bar of 0.35 and 0.73 for predicting no change, and an error in a value of 0.58 eV, against a bar of 0.17", "least_change_taken_as_resolved": "0.75 eV"}}, "failed": {"barrier for electrons": "an error in a change of 0.83 eV, against a bar of 0.13 and 0.27 for predicting no change"}}, "warnings": "An alloy is one small ordered cell, the interfaces are undoped, and the atoms don't vibrate. Whether a layer could be grown, or would relax its strain, separate or take another structure, is untested. Each bulk layer keeps a centre of inversion, so a ferroelectric is calculated unpolarised. The superlattice's free planes can polarise. In five junctions with a titanate, barring their moves in the plane changed the r²SCAN line-up by up to 0.05 eV. Relaxed in the DFT code's r²SCAN, eleven alloys' lattice constants lay from 0.1% below to 0.8% above the interpolated ones, so an alloy's strains can be out by that much. Two B cations in equal amounts are in rock-salt order, whose gap may be far from a random alloy's. The layers share an AO plane at one interface and a BO₂ plane at the other, and the barriers are the mean of the two. Those planes leave no charge even where the cations' valences differ, so any electron gas is left out.", "definitions": "The barrier for electrons is the second layer's conduction edge less the first's, and that for holes is the first's valence edge less the second's. Of the four methods, the last is the result, and the only one that the check against measurements speaks of. The substrate only sets the lattice in the plane. Strain is positive under tension, against a lattice that in an alloy is interpolated linearly between calculated ones.", "barriers_from_the_first_layer_into_the_second_eV": {"r²SCAN": {"electrons": 0.521, "holes": -0.742}, "HSE06": {"electrons": 0.813, "holes": -1.161}, "dielectric-dependent hybrid": {"electrons": 0.556, "holes": -1.521}, "that hybrid with spin–orbit coupling": {"electrons": 0.532, "holes": -1.531}}, "calculated_alignment": "staggered (type II)", "layers": [{"material": "BaSnO₃", "is_an_ordered_model_of_an_alloy": false, "strains_along_the_cell_vectors_in_the_plane_percent": [-2.72, -2.72], "principal_strains_in_the_plane_percent": [-2.72, -2.72], "strain_along_the_growth_percent": 2.09, "mean_bonds_A": {"Sn–O": 2.046}, "mean_B_O_B_angles_degrees": {"in the plane": 171.5, "across the plane": 179.9}, "electronic_permittivity_r2scan": 4.25, "share_of_exact_exchange": 0.235, "orbitals_of_the_edges_r2scan": {"valence": {"O 2p": 0.995}, "conduction": {"O 2s": 0.259, "O 2p": 0.055, "Sn 5s": 0.634, "Ba 5s": 0.008, "Ba 6s": 0.045}}, "gap_eV": {"r²SCAN": 2.093, "HSE06": 3.049, "dielectric-dependent hybrid": 3.625, "that hybrid with spin–orbit coupling": 3.632}, "structure_before_relaxing_A": {"symbols": ["O", "O", "O", "O", "O", "O", "O", "O", "O", "O", "O", "O", "Sn", "Sn", "Sn", "Sn", "Ba", "Ba", "Ba", "Ba"], "cell": [[5.683, 0.0, 0.0], [0.0, 5.683, 0.0], [0.0, 0.0, 8.399927]], "positions": [[1.278675, 1.562825, -0.209994], [4.120175, 1.278675, 0.209994], [1.562825, 4.404325, -0.209994], [4.404325, 4.120175, 0.209994], [0.284156, 0.0, 2.099982], [2.557344, 2.8415, 2.099982], [1.562825, 1.278675, 4.409958], [4.404325, 1.562825, 3.98997], [1.278675, 4.120175, 4.409958], [4.120175, 4.404325, 3.98997], [-0.284156, 0.0, 6.299945], [3.125656, 2.8415, 6.299945], [0.0, 0.0, 0.0], [2.8415, 2.8415, 0.0], [0.0, 0.0, 4.199964], [2.8415, 2.8415, 4.199964], [2.8415, 0.0, 2.099982], [0.0, 2.8415, 2.099982], [2.8415, 0.0, 6.299945], [0.0, 2.8415, 6.299945]]}, "structure_after_relaxing_A": {"symbols": ["O", "O", "O", "O", "O", "O", "O", "O", "O", "O", "O", "O", "Sn", "Sn", "Sn", "Sn", "Ba", "Ba", "Ba", "Ba"], "cell": [[5.683, 0.0, 0.0], [0.0, 5.683, 0.0], [0.0, -0.00079, 8.434666]], "positions": [[1.314702, 1.526013, 8.433425], [4.156202, 1.314697, 0.001241], [1.526798, 4.367513, 8.433425], [4.368298, 4.156197, 0.001241], [0.001908, -0.000198, 2.108667], [2.839592, 2.841302, 2.108667], [1.526798, 1.314302, 4.218574], [4.368298, 1.526408, 4.216092], [1.314702, 4.155802, 4.218574], [4.156202, 4.367908, 4.216092], [5.681092, -0.000593, 6.326], [2.843408, 2.840907, 6.326], [-0.0, 0.0, -0.0], [2.8415, 2.8415, -0.0], [-0.0, -0.000395, 4.217333], [2.8415, 2.841105, 4.217333], [2.841884, -0.000198, 2.108667], [-0.000384, 2.841302, 2.108667], [2.841116, -0.000593, 6.326], [0.000384, 2.840907, 6.326]]}}, {"material": "Sr₀.₅Pb₀.₅TiO₃", "is_an_ordered_model_of_an_alloy": true, "strains_along_the_cell_vectors_in_the_plane_percent": [2.51, 2.51], "principal_strains_in_the_plane_percent": [2.51, 2.51], "strain_along_the_growth_percent": -1.72, "mean_bonds_A": {"Ti–O": 1.986}, "mean_B_O_B_angles_degrees": {"in the plane": 173.3, "across the plane": 170.8}, "electronic_permittivity_r2scan": 6.57, "share_of_exact_exchange": 0.152, "orbitals_of_the_edges_r2scan": {"valence": {"O 2p": 0.753, "Pb 6s": 0.242}, "conduction": {"O 2p": 0.007, "Ti 3d": 0.992}}, "gap_eV": {"r²SCAN": 1.871, "HSE06": 2.701, "dielectric-dependent hybrid": 2.66, "that hybrid with spin–orbit coupling": 2.633}, "structure_before_relaxing_A": {"symbols": ["O", "O", "O", "O", "O", "O", "O", "O", "O", "O", "O", "O", "Ti", "Ti", "Ti", "Ti", "Sr", "Pb", "Sr", "Pb"], "cell": [[5.683, 0.0, 0.0], [0.0, 5.683, 0.0], [0.0, 0.0, 7.724376]], "positions": [[1.278675, 1.562825, -0.193119], [4.120175, 1.278675, 0.193119], [1.562825, 4.404325, -0.193119], [4.404325, 4.120175, 0.193119], [0.284136, 0.0, 1.931094], [2.557364, 2.8415, 1.931094], [1.278675, 1.562825, 4.055307], [4.120175, 1.278675, 3.669069], [1.562825, 4.404325, 4.055307], [4.404325, 4.120175, 3.669069], [-0.284136, 0.0, 5.793282], [3.125636, 2.8415, 5.793282], [0.0, 0.0, 0.0], [2.8415, 2.8415, 0.0], [0.0, 0.0, 3.862188], [2.8415, 2.8415, 3.862188], [2.8415, 0.0, 1.931094], [0.0, 2.8415, 1.931094], [2.8415, 0.0, 5.793282], [0.0, 2.8415, 5.793282]]}, "structure_after_relaxing_A": {"symbols": ["O", "O", "O", "O", "O", "O", "O", "O", "O", "O", "O", "O", "Ti", "Ti", "Ti", "Ti", "Sr", "Pb", "Sr", "Pb"], "cell": [[5.683, 0.0, 0.0], [0.0, 5.683, 0.0], [0.0, 0.0, 7.705127]], "positions": [[1.436158, 1.405257, 7.587771], [4.245815, 1.404155, 0.113276], [1.437185, 4.278845, 7.591851], [4.246842, 4.277743, 0.117356], [0.165984, 0.002769, 1.926282], [2.697687, 2.838636, 1.926282], [1.436158, 1.405257, 3.969919], [4.245815, 1.404155, 3.739288], [1.437185, 4.278845, 3.965839], [4.246842, 4.277743, 3.735208], [5.517016, -0.002769, 5.778845], [2.985313, 2.844364, 5.778845], [-0.0, -0.0, 0.0], [2.8415, 2.8415, 0.0], [-0.0, -0.0, 3.852563], [2.8415, 2.8415, 3.852563], [2.821055, 0.000927, 1.926282], [-0.058293, 2.842688, 1.926282], [2.861945, -0.000927, 5.778845], [0.058293, 2.840312, 5.778845]]}}], "superlattice": {"thicknesses_A": {"BaSnO₃": 23.2, "Sr₀.₅Pb₀.₅TiO₃": 25.0}, "atoms_held": [1, 3, 6, 8, 11, 14, 17, 20, 23, 26, 29, 31, 34, 36, 39, 42, 45, 48, 51, 53, 56, 59, 63, 66, 70, 73, 76, 79, 82, 85, 89, 92, 95, 98, 102, 105, 108, 111, 115, 118], "structure_before_relaxing_A": {"symbols": ["O", "O", "O", "O", "O", "O", "O", "O", "O", "O", "O", "O", "O", "O", "O", "O", "O", "O", "O", "O", "O", "O", "O", "O", "O", "O", "O", "O", "O", "O", "O", "O", "O", "Sn", "Sn", "Sn", "Sn", "Sn", "Sn", "Sn", "Sn", "Sn", "Sn", "Sn", "Ba", "Ba", "Ba", "Ba", "Ba", "Ba", "Ba", "Ba", "Ba", "Ba", "Ba", "O", "O", "O", "O", "O", "O", "O", "O", "O", "O", "O", "O", "O", "O", "O", "O", "O", "O", "O", "O", "O", "O", "O", "O", "O", "O", "O", "O", "O", "O", "O", "O", "O", "O", "O", "O", "O", "O", "O", "Ti", "Ti", "Ti", "Ti", "Ti", "Ti", "Ti", "Ti", "Ti", "Ti", "Ti", "Ti", "Ti", "Sr", "Sr", "Sr", "Pb", "Pb", "Pb", "Sr", "Sr", "Sr", "Sr", "Pb", "Pb", "Pb"], "cell": [[5.683, 0.0, 0.0], [0.0, 5.683, 0.0], [0.0, -0.002172, 48.236994]], "positions": [[1.314702, 1.524631, 48.235753], [1.314702, 1.526013, 8.433425], [1.314702, 1.525223, 16.868091], [4.156202, 1.313907, 8.435907], [4.156202, 1.313117, 16.870573], [1.526798, 4.366131, 48.235753], [1.526798, 4.367513, 8.433425], [1.526798, 4.366723, 16.868091], [4.368298, 4.155407, 8.435907], [4.368298, 4.154617, 16.870573], [0.001908, 5.682802, 2.108667], [0.001908, 5.682012, 10.543333], [0.001908, 5.681222, 18.977999], [2.839592, 2.841302, 2.108667], [2.839592, 2.840512, 10.543333], [2.839592, 2.839722, 18.977999], [1.526798, 1.314302, 4.218574], [1.526798, 1.313512, 12.65324], [1.526798, 1.312722, 21.087906], [4.368298, 1.526408, 4.216092], [4.368298, 1.525618, 12.650758], [4.368298, 1.524828, 21.085424], [1.314702, 4.155802, 4.218574], [1.314702, 4.155012, 12.65324], [1.314702, 4.154222, 21.087906], [4.156202, 4.367908, 4.216092], [4.156202, 4.367118, 12.650758], [4.156202, 4.366328, 21.085424], [5.681092, 5.682407, 6.326], [5.681092, 5.681617, 14.760666], [2.843408, 2.840907, 6.326], [2.843408, 2.840117, 14.760666], [2.843408, 2.839327, 23.195332], [-0.0, 0.0, -0.0], [-0.0, 5.68221, 8.434666], [-0.0, 5.68142, 16.869332], [2.8415, 2.84071, 8.434666], [2.8415, 2.83992, 16.869332], [-0.0, 5.682605, 4.217333], [-0.0, 5.681815, 12.651999], [-0.0, 5.681025, 21.086665], [2.8415, 2.841105, 4.217333], [2.8415, 2.840315, 12.651999], [2.8415, 2.839525, 21.086665], [2.841884, 5.682802, 2.108667], [2.841884, 5.682012, 10.543333], [2.841884, 5.681222, 18.977999], [5.682616, 2.841302, 2.108667], [5.682616, 2.840512, 10.543333], [5.682616, 2.839722, 18.977999], [2.841116, 5.682407, 6.326], [2.841116, 5.681617, 14.760666], [0.000384, 2.840907, 6.326], [0.000384, 2.840117, 14.760666], [0.000384, 2.839327, 23.195332], [1.436158, 1.403084, 25.004257], [1.436158, 1.403084, 32.709384], [1.436158, 1.403084, 40.414511], [4.245815, 1.401983, 25.234889], [4.245815, 1.401983, 32.940016], [4.245815, 1.401982, 40.645143], [4.245815, 1.404155, 0.113276], [1.437185, 4.276672, 25.008337], [1.437185, 4.276672, 32.713464], [1.437185, 4.276672, 40.418591], [4.246842, 4.27557, 25.238969], [4.246842, 4.27557, 32.944096], [4.246842, 4.27557, 40.649223], [4.246842, 4.277743, 0.117356], [0.165984, 0.000597, 27.047895], [0.165984, 0.000597, 34.753022], [0.165984, 0.000597, 42.458149], [2.697687, 2.836464, 27.047895], [2.697687, 2.836464, 34.753022], [2.697687, 2.836464, 42.458149], [1.436158, 1.403084, 29.091532], [1.436158, 1.403084, 36.796659], [1.436158, 1.403084, 44.501786], [4.245815, 1.401983, 28.860901], [4.245815, 1.401982, 36.566028], [4.245815, 1.401982, 44.271155], [1.437185, 4.276672, 29.087452], [1.437185, 4.276672, 36.792579], [1.437185, 4.276672, 44.497706], [4.246842, 4.27557, 28.856821], [4.246842, 4.27557, 36.561948], [4.246842, 4.27557, 44.267075], [5.517016, 5.678058, 23.195331], [5.517016, 5.678059, 30.900458], [5.517016, 5.678058, 38.605585], [5.517016, 5.678059, 46.310712], [2.985313, 2.842191, 30.900458], [2.985313, 2.842191, 38.605585], [2.985313, 2.842191, 46.310712], [0.0, 5.680828, 25.121613], [0.0, 5.680828, 32.82674], [0.0, 5.680827, 40.531867], [2.8415, 2.839328, 25.121613], [2.8415, 2.839328, 32.82674], [2.8415, 2.839328, 40.531867], [2.8415, 2.8415, 0.0], [0.0, 5.680827, 28.974176], [0.0, 5.680827, 36.679303], [0.0, 5.680828, 44.38443], [2.8415, 2.839328, 28.974176], [2.8415, 2.839328, 36.679303], [2.8415, 2.839328, 44.38443], [2.821055, 5.681754, 27.047895], [2.821055, -0.001245, 34.753022], [2.821055, -0.001245, 42.458149], [5.624707, 2.840515, 27.047895], [5.624707, 2.840515, 34.753022], [5.624707, 2.840515, 42.458149], [2.861945, 5.6799, 23.195331], [2.861945, 5.679901, 30.900458], [2.861945, 5.6799, 38.605585], [2.861945, 5.6799, 46.310712], [0.058293, 2.838139, 30.900458], [0.058293, 2.83814, 38.605585], [0.058293, 2.83814, 46.310712]]}, "structure_after_relaxing_A": {"symbols": ["O", "O", "O", "O", "O", "O", "O", "O", "O", "O", "O", "O", "O", "O", "O", "O", "O", "O", "O", "O", "O", "O", "O", "O", "O", "O", "O", "O", "O", "O", "O", "O", "O", "Sn", "Sn", "Sn", "Sn", "Sn", "Sn", "Sn", "Sn", "Sn", "Sn", "Sn", "Ba", "Ba", "Ba", "Ba", "Ba", "Ba", "Ba", "Ba", "Ba", "Ba", "Ba", "O", "O", "O", "O", "O", "O", "O", "O", "O", "O", "O", "O", "O", "O", "O", "O", "O", "O", "O", "O", "O", "O", "O", "O", "O", "O", "O", "O", "O", "O", "O", "O", "O", "O", "O", "O", "O", "O", "O", "Ti", "Ti", "Ti", "Ti", "Ti", "Ti", "Ti", "Ti", "Ti", "Ti", "Ti", "Ti", "Ti", "Sr", "Sr", "Sr", "Pb", "Pb", "Pb", "Sr", "Sr", "Sr", "Sr", "Pb", "Pb", "Pb"], "cell": [[5.683, 0.0, 0.0], [0.0, 5.683, 0.0], [0.0, -0.002172, 48.236994]], "positions": [[1.421642, 1.474598, 48.253088], [1.314702, 1.526013, 8.433425], [1.310362, 1.529497, 16.860966], [4.156202, 1.313907, 8.435907], [4.154315, 1.310608, 16.872041], [1.484318, 4.265573, 48.266149], [1.526798, 4.367513, 8.433425], [1.530733, 4.369994, 16.858502], [4.368298, 4.155407, 8.435907], [4.371491, 4.151354, 16.875018], [0.020449, 5.678966, 2.14517], [0.001908, 5.682012, 10.543333], [0.017941, 5.67837, 18.974161], [2.818493, 2.84003, 2.096056], [2.839592, 2.840512, 10.543333], [2.824347, 2.837017, 18.975442], [1.501798, 1.336275, 4.233235], [1.526798, 1.313512, 12.65324], [1.610511, 1.225274, 21.166794], [4.345519, 1.502134, 4.212007], [4.368298, 1.525618, 12.650758], [4.425025, 1.575599, 21.034096], [1.33639, 4.176599, 4.233717], [1.314702, 4.155012, 12.65324], [1.265539, 4.099932, 21.090471], [4.178644, 4.342859, 4.213754], [4.156202, 4.367118, 12.650758], [4.081049, 4.438598, 21.113819], [5.676422, 5.681578, 6.333791], [5.681092, 5.681617, 14.760666], [2.847375, 2.839564, 6.327869], [2.843408, 2.840117, 14.760666], [2.877483, 2.868197, 23.166014], [-0.000188, -0.020732, 0.083815], [0.0, 5.68221, 8.434666], [0.001594, 5.681449, 16.866143], [2.8415, 2.84071, 8.434666], [2.840443, 2.839543, 16.86681], [-0.00087, 5.680305, 4.240506], [0.0, 5.681815, 12.651999], [-0.000376, 5.676337, 21.078837], [2.839944, 2.839071, 4.214737], [2.8415, 2.840315, 12.651999], [2.844157, 2.83192, 21.082131], [2.835198, 5.679236, 2.121345], [2.841884, 5.682012, 10.543333], [2.843954, 5.680679, 18.983438], [5.69197, 2.837067, 2.108671], [5.682616, 2.840512, 10.543333], [5.682281, 2.841985, 18.95895], [2.840496, 5.681035, 6.327405], [2.841116, 5.681617, 14.760666], [-0.000413, 2.839352, 6.326312], [0.000384, 2.840117, 14.760666], [0.00181, 2.796321, 23.168752], [1.448288, 1.46209, 25.092379], [1.436158, 1.403084, 32.709384], [1.402907, 1.50695, 40.45205], [4.208928, 1.438813, 25.176615], [4.245815, 1.401983, 32.940016], [4.176575, 1.406227, 40.638671], [4.186102, 1.421375, 0.118723], [1.444914, 4.357406, 25.053312], [1.437185, 4.276672, 32.713464], [1.437672, 4.372186, 40.427124], [4.272902, 4.324495, 25.142423], [4.246842, 4.27557, 32.944096], [4.264257, 4.301161, 40.615949], [4.215632, 4.232835, 0.095318], [0.094104, 0.112506, 27.047809], [0.165984, 0.000597, 34.753022], [0.116781, 0.108723, 42.468278], [2.740653, 2.923973, 27.040953], [2.697687, 2.836464, 34.753022], [2.69147, 2.923238, 42.466492], [1.424266, 1.49403, 29.046466], [1.436158, 1.403084, 36.796659], [1.398312, 1.518783, 44.446522], [4.201655, 1.440705, 28.869689], [4.245815, 1.401982, 36.566028], [4.172058, 1.416444, 44.301504], [1.435296, 4.360674, 29.063629], [1.437185, 4.276672, 36.792579], [1.445137, 4.380315, 44.478133], [4.249402, 4.32414, 28.916179], [4.246842, 4.27557, 36.561948], [4.25073, 4.307805, 44.352916], [5.624167, 5.70456, 23.163347], [5.53285, 5.788332, 30.897896], [5.517016, 5.678058, 38.605585], [5.577754, 5.825273, 46.292334], [2.959452, 2.859209, 30.904853], [2.985313, 2.842191, 38.605585], [2.84999, 2.847881, 46.346407], [0.007129, 5.518243, 25.099614], [0.0, 5.680828, 32.82674], [-0.004134, 5.515122, 40.524192], [2.840798, 2.703652, 25.116368], [2.8415, 2.839328, 32.82674], [2.885633, 2.715133, 40.548257], [2.888391, 2.836609, 0.078649], [-0.007117, 5.490269, 28.973805], [0.0, 5.680827, 36.679303], [0.012307, 5.497212, 44.389613], [2.864992, 2.714528, 28.963739], [2.8415, 2.839328, 36.679303], [2.90975, 2.722592, 44.407071], [2.832292, 5.546609, 27.029544], [2.821055, -0.001245, 34.753022], [2.846068, -0.13382, 42.466697], [5.716194, 2.549269, 27.068538], [5.624707, 2.840515, 34.753022], [5.808116, 2.560487, 42.462892], [2.848356, 5.6144, 23.185832], [2.863581, 5.607533, 30.907744], [2.861945, 5.6799, 38.605585], [2.884509, 5.600707, 46.337685], [0.060916, 2.658524, 30.919792], [0.058293, 2.83814, 38.605585], [0.197568, 2.648148, 46.311434]]}}, "run_times": ["r²SCAN relaxation of a strained layer in the DFT code, 4 runs (20 atoms): 24 to 33 s each on 16 vCPUs (AMD EPYC).", "r²SCAN bands and permittivity of a strained layer in the DFT code, 2 runs (20 atoms): 74 to 80 s each on 16 vCPUs (AMD EPYC).", "r²SCAN, HSE06, dielectric-dependent hybrid and spin–orbit levels of a strained layer in the DFT code, 2 runs (20 atoms): 117 to 145 s each on 16 vCPUs (AMD EPYC).", "r²SCAN relaxation of the superlattice (120 atoms): 425 s on 16 vCPUs (AMD EPYC)."]}